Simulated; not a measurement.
{"formula": "SrTiGe3", "space_group": "P6_3/mmc", "property": "electric field gradients and quadrupole couplings", "method": {"name": "r²SCAN", "program": "dft", "known_error": "In our tests on 74 crystals, none a known magnet or with a U, 83 quadrupole couplings lay typically 10% from the measured ones, but small ones can be far off, and in four salts with nearly degenerate d orbitals Fe's Mössbauer splittings were mostly 1.6 to 3 times too large."}, "notes": ["The gradients are for atoms at rest. Vzz is the tensor's principal value of largest size. A coupling is the size of eQVzz/h, for the isotope's tabulated quadrupole moment Q (Stone, IAEA, INDC(NDS)-0833, 2021).", "The gradients are those of the magnetic state, whose order, uneven filling of the orbitals or slight distortion can give a site a gradient or an asymmetry that the structure's symmetry forbids. Where it makes a site's atoms differ, the largest is given. An NQR line leaves out the hyperfine field of that order, which would split it."], "caution": "Some of these results are doubtful; see the notes after them.", "structure": {"cell": {"a": 6.323, "c": 6.07}, "sites": [["Sr", "2c", "1/3", "2/3", 0.25], ["Ti", "2a", 0, 0, 0], ["Ge", "6h", 0.8019, 0.6038, 0.25]], "relaxed_in": "r²SCAN", "starting_structure": "a calculated one from the Alexandria database"}, "values": {"sites": {"Sr": {"Vzz_1e21_V_per_m2": 1.91, "asymmetry": 0.0, "isotope": "87Sr", "quadrupole_coupling_size_MHz": 14.1, "highest_NQR_line_MHz": 2.34}, "Ti": {"Vzz_1e21_V_per_m2": -1.8, "asymmetry": 0.0, "Vzz_axis": "along c", "isotope": "49Ti", "quadrupole_coupling_size_MHz": 10.7, "highest_NQR_line_MHz": 2.3}, "Ge": {"Vzz_1e21_V_per_m2": -3.68, "asymmetry": 0.75, "isotope": "73Ge", "quadrupole_coupling_size_MHz": 17.4, "highest_NQR_line_MHz": 2.77}}}, "ground_state": {"method": "r²SCAN", "program": "dft", "energy_above_hull_meV_per_atom": 76, "magnetic_order": "ferromagnetic", "kind_of_order_is_decided_in_this_method": false}, "notes_on_the_results": {"notes": ["At Sr and Ge, a coarser mesh of k-points may change the gradient by up to a quarter, or by 0.04 × 10²¹ V/m² where it is small.", "The remaining notes are on the crystal's structure and ground state.", "The magnetic order is undecided, since the lowest states are too close to rank with confidence. DFT often gives a metal weak moments that the real one lacks, so this one's may not be real."]}, "run_times": {"this_property": ["r²SCAN single point with electric field gradients, 2 runs (10 atoms, spin-polarised): 40 s (1,100 k-points) and 78 s (2,366 k-points) on 16 vCPUs."]}}